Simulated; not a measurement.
{"formula": "NbNiSe3", "space_group": "P2_1/m", "property": "band gap", "method": {"name": "HSE06, without phonons or spin–orbit coupling", "program": "dft", "known_error": "In our tests HSE06 closed several narrow gaps, of up to 0.3 eV, and an optical one of 0.75 eV. A zero can also be false where the real crystal has a lower symmetry."}, "notes": ["The calculation keeps the crystal's symmetry, so it could miss a gap that needs orbitals or charges to order, or atoms to pair."], "values": {"band_gap_eV": 0.0}, "structure": {"cell": {"a": 6.043, "b": 3.476, "c": 10.323, "beta": 98.47}, "sites": [["Ni", "2e", 0.178, 0.25, 0.2603], ["Nb", "2e", 0.5066, 0.25, 0.8096], ["Se", "2e", 0.2608, 0.25, 0.0439], ["Se", "2e", 0.682, 0.25, 0.6083], ["Se", "2e", 0.7981, 0.25, 0.2708]], "relaxed_in": "r²SCAN+rVV10", "starting_structure": "a calculated one from the Alexandria database"}, "ground_state": {"method": "r²SCAN+rVV10", "program": "dft", "energy_above_hull_meV_per_atom": 113, "band_gap_eV": 0.0, "magnetic_order": "none"}, "run_times": {"this_property": ["HSE06 single point with band energies (10 atoms, 80 k-points, bands at 11 k-points): 24 s on 16 vCPUs (AMD EPYC).", "HSE06 single point (10 atoms, 80 k-points): 43 s on 16 vCPUs (Intel Xeon).", "Together these used 18 vCPU-minutes."]}}